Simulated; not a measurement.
{"formula": "Zr5CN4", "space_group": "R-3m", "property": "Bader charges", "method": {"name": "r²SCAN, with Bader's analysis of the density", "program": "our DFT code", "known_error": "In our tests on over 100 crystals, our DFT code's and VASP's mean charges of an element differed by 0.01 e in the median, and by about 0.3 e at most, in perchlorates, where our DFT code's match a calculation with all the electrons."}, "notes": ["Sites are numbered by element in the order of the structure's list, and are given only where an element's atoms differ by 0.05 e or more.", "A Bader charge is not an oxidation state: in a salt it's usually smaller, and in an alloy it also counts how the atoms share the space.", "Our own script averages the atoms' charges, and gives any maximum of the density on a bond between two like atoms of a non-metal or metalloid to those atoms.", "Electrons between the atoms, as in an electride, count as an atom's unless the density has a maximum there.", "The remaining notes are on the crystal's structure and ground state.", "Another structure of this formula, one from Alexandria in space group I4/m, lies 13 meV per atom below the crystal."], "values": {"mean_charges_e": {"Zr": 2.0, "C": -2.16, "N": -1.96}, "charges_of_unlike_sites_e": {"Zr1": 1.95, "Zr2": 1.98, "Zr3": 2.04}, "mean_basin_volumes_Å3": {"Zr": 11.5, "C": 14.0, "N": 12.8}}, "structure": {"cell": {"a": 3.266, "c": 39.857}, "sites": [["Zr", "3a", 0, 0, 0], ["Zr", "6c", 0, 0, 0.1998], ["Zr", "6c", 0, 0, 0.3992], ["C", "3b", 0, 0, 0.5], ["N", "6c", 0, 0, 0.0984], ["N", "6c", 0, 0, 0.2999]], "relaxed_in": "r²SCAN", "starting_structure": "a calculated one, made by putting other elements into a structure from the Materials Project or the Crystallography Open Database and relaxing it with the learned potential PET-OMat"}, "ground_state": {"method": "r²SCAN", "program": "our DFT code", "energy_above_hull_meV_per_atom": 16, "magnetic_order": "none"}, "run_times": {"this_property": ["Our DFT code, r²SCAN single point with Bader charges (10 atoms, 675 k-points): 23 s on 4 vCPUs (Intel Xeon)."]}}